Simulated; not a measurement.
{"formula": "Sr2Zr2Sb2OF2", "space_group": "I4/mmm", "property": "electric field gradients and quadrupole couplings", "method": {"name": "r²SCAN", "program": "dft", "known_error": "In our tests on 74 crystals, none a known magnet or with a U, 83 quadrupole couplings lay typically 10% from the measured ones, but small ones can be far off, and in four salts with nearly degenerate d orbitals Fe's Mössbauer splittings were mostly 1.6 to 3 times too large."}, "notes": ["The gradients are for atoms at rest. Vzz is the tensor's principal value of largest size. A coupling is the size of eQVzz/h, for the isotope's tabulated quadrupole moment Q (Stone, IAEA, INDC(NDS)-0833, 2021).", "Spin–orbit coupling is left out, which can move the gradients at and beside Sb. In our tests it moved some heavy elements' by next to nothing, and Bi's in Bi₂Se₃ by over half.", "The remaining notes are on the crystal's structure and ground state.", "Without a U, r²SCAN can turn an insulating oxide or halide with moments into a metal."], "caution": "Some of these results are doubtful; see the notes after them.", "structure": {"cell": {"a": 4.353, "c": 20.488}, "sites": [["Sr", "4e", 0, 0, 0.188], ["Zr", "4c", 0, 0.5, 0], ["Sb", "4e", 0, 0, 0.3973], ["O", "2a", 0, 0, 0], ["F", "4d", 0, 0.5, 0.25]], "relaxed_in": "r²SCAN", "starting_structure": "a calculated one from the Open Quantum Materials Database"}, "values": {"sites": {"Sr": {"Vzz_1e21_V_per_m2": 3.4, "asymmetry": 0.1, "isotope": "87Sr", "quadrupole_coupling_size_MHz": 25.1, "highest_NQR_line_MHz": 4.18}, "Zr": {"Vzz_1e21_V_per_m2": 13.0, "asymmetry": 0.33, "isotope": "91Zr", "quadrupole_coupling_size_MHz": 55.3, "highest_NQR_line_MHz": 16.2}, "Sb": {"Vzz_1e21_V_per_m2": -5.48, "asymmetry": 0.24, "Vzz_axis": "along c", "isotope": "121Sb", "quadrupole_coupling_size_MHz": 72.0, "highest_NQR_line_MHz": 21.3}, "O": {"Vzz_1e21_V_per_m2": -0.68, "asymmetry": 0.67, "isotope": "17O", "quadrupole_coupling_size_MHz": 0.422, "highest_NQR_line_MHz": 0.118}, "F": {"Vzz_1e21_V_per_m2": -0.65, "asymmetry": 0.13}}}, "ground_state": {"method": "r²SCAN", "program": "dft", "energy_above_hull_meV_per_atom": 6, "magnetic_order": "antiferromagnetic"}, "notes_on_the_results": {"notes": ["By Löwdin's projections, Sb's p orbital along the axis of Vzz holds 1.31 electrons, and the two across it 1.31 each on average. These counts move charge from anions to cations, so they compare only between sites with like neighbours, and to about 0.03 electron. In our tests an imbalance of under 0.2 electron followed the gradient poorly.", "At Sr, Zr, O and F, a coarser mesh of k-points may change the gradient by up to a quarter, or by 0.04 × 10²¹ V/m² where it is small.", "The gradients are those of the magnetic state, whose order, uneven filling of the orbitals or slight distortion can give a site a gradient or an asymmetry that the structure's symmetry forbids. Where it makes a site's atoms differ, the largest is given. Vzz runs from +12.2 to +13.0 at Zr. An NQR line leaves out the hyperfine field of that order, which would split it.", "The remaining notes are on the crystal's structure and ground state.", "Only some starts reach its moments, and DFT often gives such a metal moments that the real one lacks, so this one's may not be real.", "In its magnetic order, a distortion strains the crystal by up to 0.4%, which is averaged out in the structure that is given."]}, "run_times": {"this_property": ["r²SCAN single point with electric field gradients, 2 runs (18 atoms, spin-polarised): 50 s (240 k-points) and 92 s (540 k-points) on 16 vCPUs (AMD EPYC).", "r²SCAN single point (18 atoms, 288 k-points, spin-polarised): 72 s on 16 vCPUs (AMD EPYC).", "Together these used 57 vCPU-minutes."]}}